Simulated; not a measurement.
{"formula": "Ca4Al6WO16", "space_group": "I-4", "property": "second-order optical susceptibility", "method": {"name": "r²SCAN perturbation theory to third order, for the electrons at low frequency with the ions held", "program": "The DFT code for the response for the crystal's structure, with our own scripts for the figures over directions", "known_error": "In our tests on 17 crystals with gaps over 1.5 eV in r²SCAN, a main entry was typically 15% from the one measured with infrared light and at worst 3 times it, in NaNO₂, and small entries were far rougher."}, "notes": ["The response has local fields but no excitons, and keeps r²SCAN's own gap, which is about 4.6 eV on its k-mesh, though a mesh can miss the band edges.", "d is half of χ⁽²⁾, in Voigt's notation with x, y and z along a, b and c. Symmetry, and Kleinman's at low frequency, gives the entries that aren't listed, and all change sign in the inverted crystal.", "A powder's d is Kurtz and Perry's root mean square over orientations, which ignores phase matching. The largest d is a size, without its sign.", "Miller's ratio is the powder's d over the cube of the mean linear susceptibility.", "The values leave out spin–orbit coupling.", "The remaining notes are on the crystal's structure and ground state.", "In a wide-gap oxide of Ti, V, Nb, Ta, Mo or W, the gap in r²SCAN is typically 0 to 15% below the measured edge of absorption, by our tests."], "structure": {"cell": {"a": 9.249, "c": 9.456}, "sites": [["Ca", "8g", 0.2137, 0.2494, 0.0164], ["Al", "2a", 0, 0, 0], ["Al", "2b", 0, 0, 0.5], ["Al", "8g", 0.0158, 0.2476, 0.7437], ["W", "2c", 0, 0.5, 0.25], ["O", "8g", 0.0153, 0.8434, 0.9024], ["O", "8g", 0.0209, 0.3448, 0.1412], ["O", "8g", 0.0688, 0.1496, 0.5942], ["O", "8g", 0.1484, 0.667, 0.7081]], "relaxed_in": "r²SCAN", "starting_structure": "a calculated one from the Alexandria database"}, "values": {"powder_d_pm_per_V": 0.46, "largest_d_with_pump_and_harmonic_polarised_alike_pm_per_V": 0.62, "light_polarised_for_that_d": "at θ = 55° from z and φ = 0° from x", "d_pm_per_V": {"d31": 0.54, "d14": 0.01}, "refractive_indices_for_light_polarised": {"across c": 1.624, "along c": 1.626}, "miller_ratio_pm_per_V": 0.104}, "ground_state": {"method": "r²SCAN", "program": "dft", "energy_above_hull_meV_per_atom": 35, "magnetic_order": "none"}, "notes_on_the_results": {"notes": ["The structure was relaxed with older ones."]}, "run_times": {"this_property": ["r²SCAN DFPT Raman tensors and χ⁽²⁾ with their ground state (27 atoms, 2×2×2 k-mesh, further k-points of its own for the field's response): 98 s on 16 vCPUs (Intel Xeon)."]}}